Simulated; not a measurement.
{"material": "amorphous B₂Hf₂O₇ on 4H-SiC", "family": "amorphous insulators on GaN and silicon carbide", "design": {"channel": "4H-SiC", "host": "Hf", "guest": "B", "share": 0.5, "nitrogen": 0}, "what": "one periodic stack of amorphous B₂Hf₂O₇ and 4H-SiC(0001), with two interfaces", "formula": "Hf18B18C120H24O75Si120", "method": "Quenched from the melt with the learned potential PET-MAD, and partly relaxed in r²SCAN with the channel's inner planes held. The barriers use this stack's line-up, HSE06 edges for the channel, and dielectric-dependent PBE0 edges for the vibrating glass. The channel is two mirrored halves, whose backs are capped with hydrogen and face each other across a gap.", "check_against_measurements": {"summary": "Barriers for holes were compared with 18 photoemission values from three groups, mostly of simple oxides on GaN. A change of insulator within one group's values was 0.63 eV off, against 1.03 eV for predicting no change, but among the metal oxides alone it was hardly better than predicting no change. Barriers for electrons failed the same check (1.6 eV off, no better than no change), and oxynitrides, the interface's own dipole and the other properties are unchecked.", "properties": {"barrier for holes": {"bar": "missed, with an error in a change of 0.63 eV, where 0.5 was allowed and predicting no change gives 1.03", "least_change_taken_as_resolved": "0.65 eV"}}, "failed": {"barrier for electrons": "an error in a change of 1.63 eV, against a bar of 0.50 and 1.60 for predicting no change"}}, "known_limit": "Against 12 measured cases on GaN and SiC, ten of this method's conduction edges were within about 0.8 eV, as often high as low. MgO's was about 3 eV too low, and that of an oxide of Al and Ti 1.5 eV too high. So a change in the barrier for electrons between insulators was no better than predicting none.", "caveats": ["By our own rule, a cell is partly crystallised if its cations' strongest Bragg peak is over half a perfect crystal's. Glassy ones have 0.15 to 0.4 of it, and some lie between.", "The hybrid's gaps of these glasses can miss those of real films by about 2 eV either way. Silica's is 9.9 eV against a measured 8.9 (Afanas'ev and Stesmans, 2000), and MgO's barriers on GaN are 2.3 eV for holes and 0.1 for electrons, against a measured 1.2 and 2.8 (Supardan and colleagues, 2019)."], "against_photoemission": "This very pair wasn't compared. In the check's Al₂Hf₂O₇ on 4H-SiC, the insulator's conduction edge over the channel's valence edge is 0.24 eV below one group's measured value, and the barrier for holes is 1.01 eV above one group's measured value. In the check's HfO₂ on 4H-SiC, the insulator's conduction edge over the channel's valence edge is 0.23 eV above one group's measured value, and the barrier for holes is 0.57 eV above one group's measured value. This design may miss by another amount.", "quench_ps": 13.8, "partly_crystallised": false, "strongest_bragg_peak_of_the_cations": 0.212, "barriers_ev": {"electrons": 2.21, "holes": 1.975}, "r2scan_gap_at_one_k_point_ev": 2.32, "largest_force_left_ev_angstrom": 0.108, "structure_from_learned_potential": {"lattice_angstrom": [[9.228, 5.328, 0.0], [-9.228, 5.328, 0.0], [0.0, 0.0, 46.007]], "sites_fractional": [["Si", 0.9972, 0.5051, 0.597], ["Si", 0.1629, 0.8324, 0.5975], ["Si", 0.9913, 0.9953, 0.5969], ["Si", 0.1656, 0.3404, 0.5963], ["Si", 0.3331, 0.6736, 0.5961], ["Si", 0.3312, 0.1689, 0.5886], ["Si", 0.4963, 0.5075, 0.5976], ["Si", 0.6621, 0.8361, 0.5929], ["Si", 0.5023, 0.0064, 0.5948], ["Si", 0.6681, 0.3381, 0.5961], ["Si", 0.8285, 0.6692, 0.5971], ["Si", 0.8358, 0.1723, 0.5956], ["C", 0.1649, 0.6688, 0.5823], ["C", 0.331, 0.0014, 0.5824], ["C", 0.1619, 0.1673, 0.5837], ["C", 0.3318, 0.5047, 0.5824], ["C", 0.4967, 0.8376, 0.5807], ["C", 0.4984, 0.3379, 0.5832], ["C", 0.6636, 0.6677, 0.5818], ["C", 0.8325, 0.0037, 0.5814], ["C", 0.6686, 0.1723, 0.5819], ["C", 0.8319, 0.5046, 0.5823], ["C", 0.9977, 0.8337, 0.5828], ["C", 0.0002, 0.3393, 0.5821], ["Si", 0.1658, 0.6665, 0.5414], ["Si", 0.3325, 0.9991, 0.5405], ["Si", 0.1649, 0.1665, 0.5408], ["Si", 0.3331, 0.5015, 0.5413], ["Si", 0.4991, 0.8337, 0.5404], ["Si", 0.5005, 0.335, 0.5407], ["Si", 0.6662, 0.6664, 0.541], ["Si", 0.8332, 0.0006, 0.5408], ["Si", 0.6678, 0.1678, 0.541], ["Si", 0.8338, 0.5012, 0.5414], ["Si", 0.999, 0.8324, 0.5416], ["Si", 0.0003, 0.3353, 0.5412], ["C", 0.1667, 0.5, 0.5274], ["C", 0.3333, 0.8333, 0.5274], ["C", 0.1667, 1.0, 0.5274], ["C", 0.3333, 0.3333, 0.5274], ["C", 0.5, 0.6667, 0.5274], ["C", 0.5, 0.1667, 0.5274], ["C", 0.6667, 0.5, 0.5274], ["C", 0.8333, 0.8333, 0.5274], ["C", 0.6667, 1.0, 0.5274], ["C", 0.8333, 0.3333, 0.5274], ["C", 0.0, 0.6667, 0.5274], ["C", 0.0, 0.1667, 0.5274], ["Si", 0.1667, 0.5, 0.4862], ["Si", 0.3333, 0.8333, 0.4862], ["Si", 0.1667, 1.0, 0.4862], ["Si", 0.3333, 0.3333, 0.4862], ["Si", 0.5, 0.6667, 0.4862], ["Si", 0.5, 0.1667, 0.4862], ["Si", 0.6667, 0.5, 0.4862], ["Si", 0.8333, 0.8333, 0.4862], ["Si", 0.6667, 1.0, 0.4862], ["Si", 0.8333, 0.3333, 0.4862], ["Si", 0.0, 0.6667, 0.4862], ["Si", 0.0, 0.1667, 0.4862], ["C", 0.1667, 0.6667, 0.4725], ["C", 0.3333, 0.0, 0.4725], ["C", 0.1667, 0.1667, 0.4725], ["C", 0.3333, 0.5, 0.4725], ["C", 0.5, 0.8333, 0.4725], ["C", 0.5, 0.3333, 0.4725], ["C", 0.6667, 0.6667, 0.4725], ["C", 0.8333, 0.0, 0.4725], ["C", 0.6667, 0.1667, 0.4725], ["C", 0.8333, 0.5, 0.4725], ["C", 0.0, 0.8333, 0.4725], ["C", 0.0, 0.3333, 0.4725], ["Si", 0.1667, 0.6667, 0.4315], ["Si", 0.3333, 0.0, 0.4315], ["Si", 0.1667, 0.1667, 0.4315], ["Si", 0.3333, 0.5, 0.4315], ["Si", 0.5, 0.8333, 0.4315], ["Si", 0.5, 0.3333, 0.4315], ["Si", 0.6667, 0.6667, 0.4315], ["Si", 0.8333, 0.0, 0.4315], ["Si", 0.6667, 0.1667, 0.4315], ["Si", 0.8333, 0.5, 0.4315], ["Si", 0.0, 0.8333, 0.4315], ["Si", 0.0, 0.3333, 0.4315], ["C", 1.0, 0.5, 0.4179], ["C", 0.1667, 0.8333, 0.4179], ["C", 0.0, 0.0, 0.4179], ["C", 0.1667, 0.3333, 0.4179], ["C", 0.3333, 0.6667, 0.4179], ["C", 0.3333, 0.1667, 0.4179], ["C", 0.5, 0.5, 0.4179], ["C", 0.6667, 0.8333, 0.4179], ["C", 0.5, 1.0, 0.4179], ["C", 0.6667, 0.3333, 0.4179], ["C", 0.8333, 0.6667, 0.4179], ["C", 0.8333, 0.1667, 0.4179], ["Si", 1.0, 0.5, 0.3767], ["Si", 0.1667, 0.8333, 0.3767], ["Si", 0.0, 0.0, 0.3767], ["Si", 0.1667, 0.3333, 0.3767], ["Si", 0.3333, 0.6667, 0.3767], ["Si", 0.3333, 0.1667, 0.3767], ["Si", 0.5, 0.5, 0.3767], ["Si", 0.6667, 0.8333, 0.3767], ["Si", 0.5, 1.0, 0.3767], ["Si", 0.6667, 0.3333, 0.3767], ["Si", 0.8333, 0.6667, 0.3767], ["Si", 0.8333, 0.1667, 0.3767], ["C", 0.1667, 0.6667, 0.363], ["C", 0.3333, 0.0, 0.363], ["C", 0.1667, 0.1667, 0.363], ["C", 0.3333, 0.5, 0.363], ["C", 0.5, 0.8333, 0.363], ["C", 0.5, 0.3333, 0.363], ["C", 0.6667, 0.6667, 0.363], ["C", 0.8333, 0.0, 0.363], ["C", 0.6667, 0.1667, 0.363], ["C", 0.8333, 0.5, 0.363], ["C", 0.0, 0.8333, 0.363], ["C", 0.0, 0.3333, 0.363], ["H", 0.1667, 0.6667, 0.3398], ["H", 0.3333, 0.0, 0.3398], ["H", 0.1667, 0.1667, 0.3398], ["H", 0.3333, 0.5, 0.3398], ["H", 0.5, 0.8333, 0.3398], ["H", 0.5, 0.3333, 0.3398], ["H", 0.6667, 0.6667, 0.3398], ["H", 0.8333, 0.0, 0.3398], ["H", 0.6667, 0.1667, 0.3398], ["H", 0.8333, 0.5, 0.3398], ["H", 0.0, 0.8333, 0.3398], ["H", 0.0, 0.3333, 0.3398], ["Si", 0.9965, 0.4926, 0.002], ["Si", 0.1682, 0.8342, 0.0008], ["Si", 0.994, 0.9962, 0.0033], ["Si", 0.1636, 0.3274, 0.9988], ["Si", 0.3346, 0.6657, 0.9994], ["Si", 0.3307, 0.1683, 0.999], ["Si", 0.4996, 0.4991, 0.9986], ["Si", 0.6713, 0.8387, 0.9995], ["Si", 0.4994, 0.9972, 0.9999], ["Si", 0.6644, 0.3333, 0.0001], ["Si", 0.8371, 0.663, 0.9988], ["Si", 0.8339, 0.1698, 0.003], ["C", 0.1649, 0.6641, 0.013], ["C", 0.3341, 0.0021, 0.0132], ["C", 0.1639, 0.163, 0.0139], ["C", 0.3311, 0.4966, 0.0125], ["C", 0.5021, 0.8318, 0.0136], ["C", 0.4979, 0.3323, 0.0135], ["C", 0.6698, 0.6688, 0.0115], ["C", 0.8311, 0.0012, 0.0152], ["C", 0.6645, 0.1666, 0.0138], ["C", 0.8321, 0.4973, 0.0143], ["C", 0.9994, 0.8312, 0.0138], ["C", 0.0027, 0.3322, 0.0152], ["Si", 0.1665, 0.6661, 0.0546], ["Si", 0.3337, 0.001, 0.0545], ["Si", 0.1668, 0.1666, 0.0549], ["Si", 0.3329, 0.4992, 0.054], ["Si", 0.5008, 0.8329, 0.0546], ["Si", 0.4994, 0.3329, 0.0545], ["Si", 0.667, 0.667, 0.0538], ["Si", 0.8323, 0.9999, 0.0557], ["Si", 0.6658, 0.1668, 0.0548], ["Si", 0.8327, 0.4995, 0.055], ["Si", 0.9999, 0.8326, 0.055], ["Si", 0.0012, 0.3335, 0.0556], ["C", 0.1667, 0.5, 0.0683], ["C", 0.3333, 0.8333, 0.0683], ["C", 0.1667, 1.0, 0.0683], ["C", 0.3333, 0.3333, 0.0683], ["C", 0.5, 0.6667, 0.0683], ["C", 0.5, 0.1667, 0.0683], ["C", 0.6667, 0.5, 0.0683], ["C", 0.8333, 0.8333, 0.0683], ["C", 0.6667, 1.0, 0.0683], ["C", 0.8333, 0.3333, 0.0683], ["C", 0.0, 0.6667, 0.0683], ["C", 0.0, 0.1667, 0.0683], ["Si", 0.1667, 0.5, 0.1095], ["Si", 0.3333, 0.8333, 0.1095], ["Si", 0.1667, 1.0, 0.1095], ["Si", 0.3333, 0.3333, 0.1095], ["Si", 0.5, 0.6667, 0.1095], ["Si", 0.5, 0.1667, 0.1095], ["Si", 0.6667, 0.5, 0.1095], ["Si", 0.8333, 0.8333, 0.1095], ["Si", 0.6667, 1.0, 0.1095], ["Si", 0.8333, 0.3333, 0.1095], ["Si", 0.0, 0.6667, 0.1095], ["Si", 0.0, 0.1667, 0.1095], ["C", 0.1667, 0.6667, 0.1232], ["C", 0.3333, 0.0, 0.1232], ["C", 0.1667, 0.1667, 0.1232], ["C", 0.3333, 0.5, 0.1232], ["C", 0.5, 0.8333, 0.1232], ["C", 0.5, 0.3333, 0.1232], ["C", 0.6667, 0.6667, 0.1232], ["C", 0.8333, 0.0, 0.1232], ["C", 0.6667, 0.1667, 0.1232], ["C", 0.8333, 0.5, 0.1232], ["C", 0.0, 0.8333, 0.1232], ["C", 0.0, 0.3333, 0.1232], ["Si", 0.1667, 0.6667, 0.1642], ["Si", 0.3333, 0.0, 0.1642], ["Si", 0.1667, 0.1667, 0.1642], ["Si", 0.3333, 0.5, 0.1642], ["Si", 0.5, 0.8333, 0.1642], ["Si", 0.5, 0.3333, 0.1642], ["Si", 0.6667, 0.6667, 0.1642], ["Si", 0.8333, 0.0, 0.1642], ["Si", 0.6667, 0.1667, 0.1642], ["Si", 0.8333, 0.5, 0.1642], ["Si", 0.0, 0.8333, 0.1642], ["Si", 0.0, 0.3333, 0.1642], ["C", 1.0, 0.5, 0.1777], ["C", 0.1667, 0.8333, 0.1777], ["C", 0.0, 0.0, 0.1777], ["C", 0.1667, 0.3333, 0.1777], ["C", 0.3333, 0.6667, 0.1777], ["C", 0.3333, 0.1667, 0.1777], ["C", 0.5, 0.5, 0.1777], ["C", 0.6667, 0.8333, 0.1777], ["C", 0.5, 1.0, 0.1777], ["C", 0.6667, 0.3333, 0.1777], ["C", 0.8333, 0.6667, 0.1777], ["C", 0.8333, 0.1667, 0.1777], ["Si", 1.0, 0.5, 0.2189], ["Si", 0.1667, 0.8333, 0.2189], ["Si", 0.0, 0.0, 0.2189], ["Si", 0.1667, 0.3333, 0.2189], ["Si", 0.3333, 0.6667, 0.2189], ["Si", 0.3333, 0.1667, 0.2189], ["Si", 0.5, 0.5, 0.2189], ["Si", 0.6667, 0.8333, 0.2189], ["Si", 0.5, 1.0, 0.2189], ["Si", 0.6667, 0.3333, 0.2189], ["Si", 0.8333, 0.6667, 0.2189], ["Si", 0.8333, 0.1667, 0.2189], ["C", 0.1667, 0.6667, 0.2326], ["C", 0.3333, 0.0, 0.2326], ["C", 0.1667, 0.1667, 0.2326], ["C", 0.3333, 0.5, 0.2326], ["C", 0.5, 0.8333, 0.2326], ["C", 0.5, 0.3333, 0.2326], ["C", 0.6667, 0.6667, 0.2326], ["C", 0.8333, 0.0, 0.2326], ["C", 0.6667, 0.1667, 0.2326], ["C", 0.8333, 0.5, 0.2326], ["C", 0.0, 0.8333, 0.2326], ["C", 0.0, 0.3333, 0.2326], ["H", 0.1667, 0.6667, 0.2559], ["H", 0.3333, 0.0, 0.2559], ["H", 0.1667, 0.1667, 0.2559], ["H", 0.3333, 0.5, 0.2559], ["H", 0.5, 0.8333, 0.2559], ["H", 0.5, 0.3333, 0.2559], ["H", 0.6667, 0.6667, 0.2559], ["H", 0.8333, 0.0, 0.2559], ["H", 0.6667, 0.1667, 0.2559], ["H", 0.8333, 0.5, 0.2559], ["H", 0.0, 0.8333, 0.2559], ["H", 0.0, 0.3333, 0.2559], ["O", 0.8419, 0.3485, 0.7457], ["B", 0.3365, 0.3213, 0.8853], ["O", 0.693, 0.4776, 0.9135], ["O", 0.1375, 0.4395, 0.736], ["Hf", 0.7957, 0.1232, 0.8908], ["Hf", 0.02, 0.3648, 0.7734], ["O", 0.7541, 0.5126, 0.7434], ["O", 0.1776, 0.8356, 0.9657], ["Hf", 0.4672, 0.5246, 0.6755], ["O", 0.2671, 0.8364, 0.9186], ["O", 0.2095, 0.2272, 0.8988], ["O", 0.1505, 0.8964, 0.6999], ["Hf", 0.2404, 0.9661, 0.7377], ["O", 0.3529, 0.7907, 0.6827], ["B", 0.153, 0.7645, 0.8967], ["O", 0.697, 0.025, 0.7418], ["O", 0.591, 0.321, 0.8339], ["B", 0.802, 0.0303, 0.7602], ["B", 0.5013, 0.5928, 0.8962], ["O", 0.0164, 0.2118, 0.6702], ["O", 0.1697, 0.3435, 0.631], ["O", 0.5308, 0.7264, 0.7566], ["O", 0.471, 0.1723, 0.9131], ["B", 0.1539, 0.3001, 0.6599], ["O", 0.448, 0.4139, 0.8151], ["O", 0.144, 0.5122, 0.6864], ["Hf", 0.1323, 0.1412, 0.9365], ["O", 0.1382, 0.9614, 0.927], ["O", 0.3403, 0.6905, 0.6317], ["O", 0.5938, 0.7511, 0.6806], ["O", 0.9025, 0.8231, 0.6931], ["Hf", 0.5376, 0.8941, 0.6581], ["O", 0.2122, 0.4626, 0.7937], ["B", 0.8423, 0.9666, 0.9509], ["O", 0.5028, 0.4903, 0.9638], ["O", 0.777, 0.3232, 0.6862], ["Hf", 0.6814, 0.7807, 0.845], ["O", 0.365, 0.5831, 0.7112], ["O", 0.8845, 0.5335, 0.8548], ["O", 0.4901, 0.5144, 0.6325], ["Hf", 0.1687, 0.6699, 0.6599], ["O", 0.8904, 0.0398, 0.925], ["B", 0.5585, 0.1313, 0.9007], ["O", 0.3603, 0.8775, 0.7432], ["Hf", 0.4508, 0.8303, 0.9343], ["O", 0.1691, 0.8272, 0.6322], ["Hf", 0.5201, 0.3525, 0.9359], ["O", 0.3017, 0.1716, 0.7502], ["B", 0.4418, 0.2685, 0.7455], ["O", 0.4964, 0.9822, 0.9652], ["O", 0.7229, 0.9536, 0.8656], ["O", 0.48, 0.6908, 0.9107], ["Hf", 0.003, 0.7267, 0.8421], ["O", 0.8598, 0.6546, 0.964], ["O", 0.1733, 0.8104, 0.8695], ["B", 0.8604, 0.4819, 0.7501], ["O", 0.5787, 0.0176, 0.9109], ["O", 0.0815, 0.724, 0.8043], ["Hf", 0.8681, 0.5255, 0.9331], ["O", 0.7802, 0.8973, 0.7711], ["O", 0.9911, 0.5787, 0.7626], ["O", 0.5258, 0.7115, 0.8157], ["O", 0.274, 0.3411, 0.6761], ["O", 0.8527, 0.1864, 0.6306], ["B", 0.8871, 0.1424, 0.656], ["B", 0.0474, 0.7157, 0.776], ["O", 0.1435, 0.2988, 0.9637], ["O", 0.6336, 0.5005, 0.6832], ["O", 0.6717, 0.3512, 0.6308], ["O", 0.3457, 0.679, 0.9646], ["O", 0.8737, 0.3217, 0.9241], ["O", 0.5072, 0.0131, 0.6297], ["O", 0.8442, 0.1858, 0.9673], ["B", 0.0129, 0.7951, 0.6919], ["O", 0.9068, 0.2614, 0.8621], ["B", 0.6663, 0.7646, 0.7665], ["O", 0.9248, 0.1519, 0.7674], ["B", 0.8996, 0.3117, 0.9522], ["O", 0.501, 0.417, 0.7545], ["O", 0.8715, 0.801, 0.8377], ["B", 0.2089, 0.5045, 0.7116], ["O", 0.9683, 0.9786, 0.6318], ["Hf", 0.6842, 0.1921, 0.7184], ["O", 0.6678, 0.3443, 0.9644], ["O", 0.9708, 0.4525, 0.966], ["B", 0.6467, 0.5226, 0.7565], ["B", 0.4812, 0.347, 0.8365], ["O", 0.9933, 0.517, 0.6327], ["O", 0.8807, 0.3532, 0.8044], ["Hf", 0.4749, 0.815, 0.7213], ["Hf", 0.7867, 0.335, 0.8416], ["O", 0.7811, 0.0166, 0.6683], ["O", 0.5891, 0.6241, 0.8732], ["O", 0.3834, 0.2991, 0.8603], ["O", 0.5686, 0.0067, 0.6959], ["O", 0.4222, 0.4419, 0.9045], ["O", 0.8153, 0.6724, 0.633], ["O", 0.0733, 0.8339, 0.7605], ["O", 0.6785, 0.6418, 0.7735], ["O", 0.6575, 0.2014, 0.879], ["Hf", 0.7878, 0.4808, 0.663], ["Hf", 0.4175, 0.542, 0.7906], ["O", 0.6505, 0.8331, 0.6279], ["O", 0.5254, 0.2205, 0.7326], ["O", 0.0282, 0.6599, 0.9085], ["O", 0.7044, 0.8779, 0.9624], ["Hf", 0.8052, 0.839, 0.6585], ["B", 0.1933, 0.8864, 0.9385], ["O", 0.3202, 0.1819, 0.963], ["O", 0.9647, 0.9884, 0.9673], ["O", 0.9862, 0.6618, 0.6811]]}, "structure_after_r2scan": {"lattice_angstrom": [[9.228, 5.328, 0.0], [-9.228, 5.328, 0.0], [0.0, 0.0, 46.007]], "sites_fractional": [["Si", 0.9982, 0.5025, 0.597], ["Si", 0.164, 0.83, 0.5977], ["Si", 0.9925, 0.9934, 0.5966], ["Si", 0.1666, 0.3379, 0.5959], ["Si", 0.3339, 0.671, 0.5957], ["Si", 0.3322, 0.1672, 0.5891], ["Si", 0.4975, 0.5049, 0.597], ["Si", 0.6636, 0.8336, 0.5929], ["Si", 0.5034, 0.0044, 0.595], ["Si", 0.6684, 0.3353, 0.5958], ["Si", 0.8298, 0.6667, 0.5969], ["Si", 0.8367, 0.1698, 0.5955], ["C", 0.1656, 0.6668, 0.5823], ["C", 0.3319, 0.9997, 0.5827], ["C", 0.1628, 0.1655, 0.5834], ["C", 0.3326, 0.5026, 0.5822], ["C", 0.4982, 0.8359, 0.5808], ["C", 0.4992, 0.336, 0.5829], ["C", 0.6651, 0.666, 0.5816], ["C", 0.8329, 0.0017, 0.5814], ["C", 0.6693, 0.17, 0.5819], ["C", 0.8326, 0.5024, 0.5823], ["C", 0.999, 0.8319, 0.5829], ["C", 0.0008, 0.3369, 0.5821], ["Si", 0.1658, 0.666, 0.5415], ["Si", 0.3327, 0.999, 0.5406], ["Si", 0.1652, 0.166, 0.5407], ["Si", 0.3332, 0.5012, 0.5413], ["Si", 0.4995, 0.8336, 0.5405], ["Si", 0.5004, 0.3345, 0.5407], ["Si", 0.6664, 0.6661, 0.541], ["Si", 0.8333, 0.0002, 0.5408], ["Si", 0.668, 0.1674, 0.5411], ["Si", 0.834, 0.5009, 0.5414], ["Si", 0.9992, 0.832, 0.5417], ["Si", 0.0003, 0.335, 0.5413], ["C", 0.1667, 0.5, 0.5274], ["C", 0.3333, 0.8333, 0.5274], ["C", 0.1667, 1.0, 0.5274], ["C", 0.3333, 0.3333, 0.5274], ["C", 0.5, 0.6667, 0.5274], ["C", 0.5, 0.1667, 0.5274], ["C", 0.6667, 0.5, 0.5274], ["C", 0.8333, 0.8333, 0.5274], ["C", 0.6667, 1.0, 0.5274], ["C", 0.8333, 0.3333, 0.5274], ["C", 0.0, 0.6667, 0.5274], ["C", 0.0, 0.1667, 0.5274], ["Si", 0.1667, 0.5, 0.4862], ["Si", 0.3333, 0.8333, 0.4862], ["Si", 0.1667, 1.0, 0.4862], ["Si", 0.3333, 0.3333, 0.4862], ["Si", 0.5, 0.6667, 0.4862], ["Si", 0.5, 0.1667, 0.4862], ["Si", 0.6667, 0.5, 0.4862], ["Si", 0.8333, 0.8333, 0.4862], ["Si", 0.6667, 1.0, 0.4862], ["Si", 0.8333, 0.3333, 0.4862], ["Si", 0.0, 0.6667, 0.4862], ["Si", 0.0, 0.1667, 0.4862], ["C", 0.1667, 0.6667, 0.4725], ["C", 0.3333, 0.0, 0.4725], ["C", 0.1667, 0.1667, 0.4725], ["C", 0.3333, 0.5, 0.4725], ["C", 0.5, 0.8333, 0.4725], ["C", 0.5, 0.3333, 0.4725], ["C", 0.6667, 0.6667, 0.4725], ["C", 0.8333, 0.0, 0.4725], ["C", 0.6667, 0.1667, 0.4725], ["C", 0.8333, 0.5, 0.4725], ["C", 0.0, 0.8333, 0.4725], ["C", 0.0, 0.3333, 0.4725], ["Si", 0.1667, 0.6667, 0.4315], ["Si", 0.3333, 0.0, 0.4315], ["Si", 0.1667, 0.1667, 0.4315], ["Si", 0.3333, 0.5, 0.4315], ["Si", 0.5, 0.8333, 0.4315], ["Si", 0.5, 0.3333, 0.4315], ["Si", 0.6667, 0.6667, 0.4315], ["Si", 0.8333, 0.0, 0.4315], ["Si", 0.6667, 0.1667, 0.4315], ["Si", 0.8333, 0.5, 0.4315], ["Si", 0.0, 0.8333, 0.4315], ["Si", 0.0, 0.3333, 0.4315], ["C", 1.0, 0.5, 0.4179], ["C", 0.1667, 0.8333, 0.4179], ["C", 0.0, 0.0, 0.4179], ["C", 0.1667, 0.3333, 0.4179], ["C", 0.3333, 0.6667, 0.4179], ["C", 0.3333, 0.1667, 0.4179], ["C", 0.5, 0.5, 0.4179], ["C", 0.6667, 0.8333, 0.4179], ["C", 0.5, 1.0, 0.4179], ["C", 0.6667, 0.3333, 0.4179], ["C", 0.8333, 0.6667, 0.4179], ["C", 0.8333, 0.1667, 0.4179], ["Si", 1.0, 0.5, 0.3767], ["Si", 0.1667, 0.8333, 0.3767], ["Si", 0.0, 0.0, 0.3767], ["Si", 0.1667, 0.3333, 0.3767], ["Si", 0.3333, 0.6667, 0.3767], ["Si", 0.3333, 0.1667, 0.3767], ["Si", 0.5, 0.5, 0.3767], ["Si", 0.6667, 0.8333, 0.3767], ["Si", 0.5, 1.0, 0.3767], ["Si", 0.6667, 0.3333, 0.3767], ["Si", 0.8333, 0.6667, 0.3767], ["Si", 0.8333, 0.1667, 0.3767], ["C", 0.1667, 0.6667, 0.363], ["C", 0.3333, 0.0, 0.363], ["C", 0.1667, 0.1667, 0.363], ["C", 0.3333, 0.5, 0.363], ["C", 0.5, 0.8333, 0.363], ["C", 0.5, 0.3333, 0.363], ["C", 0.6667, 0.6667, 0.363], ["C", 0.8333, 0.0, 0.363], ["C", 0.6667, 0.1667, 0.363], ["C", 0.8333, 0.5, 0.363], ["C", 0.0, 0.8333, 0.363], ["C", 0.0, 0.3333, 0.363], ["H", 0.1667, 0.6667, 0.3398], ["H", 0.3333, 0.0, 0.3398], ["H", 0.1667, 0.1667, 0.3398], ["H", 0.3333, 0.5, 0.3398], ["H", 0.5, 0.8333, 0.3398], ["H", 0.5, 0.3333, 0.3398], ["H", 0.6667, 0.6667, 0.3398], ["H", 0.8333, 0.0, 0.3398], ["H", 0.6667, 0.1667, 0.3398], ["H", 0.8333, 0.5, 0.3398], ["H", 0.0, 0.8333, 0.3398], ["H", 0.0, 0.3333, 0.3398], ["Si", 0.9976, 0.4923, 0.0021], ["Si", 0.169, 0.8333, 0.0007], ["Si", 0.9955, 0.9958, 0.0032], ["Si", 0.1646, 0.3269, 0.9987], ["Si", 0.3355, 0.6653, 0.9991], ["Si", 0.3319, 0.1673, 0.9991], ["Si", 0.5005, 0.4986, 0.9984], ["Si", 0.6726, 0.8379, 0.9994], ["Si", 0.5004, 0.9965, 0.9996], ["Si", 0.666, 0.333, 0.0002], ["Si", 0.8385, 0.6627, 0.9988], ["Si", 0.8347, 0.1693, 0.0028], ["C", 0.166, 0.6638, 0.0129], ["C", 0.335, 0.0012, 0.013], ["C", 0.1651, 0.1627, 0.0138], ["C", 0.3323, 0.4966, 0.0123], ["C", 0.5032, 0.8314, 0.0134], ["C", 0.4991, 0.3319, 0.0134], ["C", 0.6706, 0.668, 0.0114], ["C", 0.8324, 0.001, 0.0151], ["C", 0.6653, 0.1657, 0.0137], ["C", 0.8333, 0.4971, 0.0143], ["C", 0.0007, 0.8311, 0.0138], ["C", 0.0035, 0.3317, 0.0152], ["Si", 0.1665, 0.6658, 0.0545], ["Si", 0.3339, 0.0009, 0.0543], ["Si", 0.1669, 0.1663, 0.0548], ["Si", 0.3329, 0.499, 0.0539], ["Si", 0.5011, 0.8327, 0.0544], ["Si", 0.4995, 0.3327, 0.0544], ["Si", 0.6671, 0.667, 0.0537], ["Si", 0.8324, 0.9999, 0.0556], ["Si", 0.6658, 0.1665, 0.0547], ["Si", 0.8329, 0.4995, 0.0549], ["Si", 0.0001, 0.8325, 0.0549], ["Si", 0.0013, 0.3333, 0.0554], ["C", 0.1667, 0.5, 0.0683], ["C", 0.3333, 0.8333, 0.0683], ["C", 0.1667, 1.0, 0.0683], ["C", 0.3333, 0.3333, 0.0683], ["C", 0.5, 0.6667, 0.0683], ["C", 0.5, 0.1667, 0.0683], ["C", 0.6667, 0.5, 0.0683], ["C", 0.8333, 0.8333, 0.0683], ["C", 0.6667, 1.0, 0.0683], ["C", 0.8333, 0.3333, 0.0683], ["C", 0.0, 0.6667, 0.0683], ["C", 0.0, 0.1667, 0.0683], ["Si", 0.1667, 0.5, 0.1095], ["Si", 0.3333, 0.8333, 0.1095], ["Si", 0.1667, 1.0, 0.1095], ["Si", 0.3333, 0.3333, 0.1095], ["Si", 0.5, 0.6667, 0.1095], ["Si", 0.5, 0.1667, 0.1095], ["Si", 0.6667, 0.5, 0.1095], ["Si", 0.8333, 0.8333, 0.1095], ["Si", 0.6667, 1.0, 0.1095], ["Si", 0.8333, 0.3333, 0.1095], ["Si", 0.0, 0.6667, 0.1095], ["Si", 0.0, 0.1667, 0.1095], ["C", 0.1667, 0.6667, 0.1232], ["C", 0.3333, 0.0, 0.1232], ["C", 0.1667, 0.1667, 0.1232], ["C", 0.3333, 0.5, 0.1232], ["C", 0.5, 0.8333, 0.1232], ["C", 0.5, 0.3333, 0.1232], ["C", 0.6667, 0.6667, 0.1232], ["C", 0.8333, 0.0, 0.1232], ["C", 0.6667, 0.1667, 0.1232], ["C", 0.8333, 0.5, 0.1232], ["C", 0.0, 0.8333, 0.1232], ["C", 0.0, 0.3333, 0.1232], ["Si", 0.1667, 0.6667, 0.1642], ["Si", 0.3333, 0.0, 0.1642], ["Si", 0.1667, 0.1667, 0.1642], ["Si", 0.3333, 0.5, 0.1642], ["Si", 0.5, 0.8333, 0.1642], ["Si", 0.5, 0.3333, 0.1642], ["Si", 0.6667, 0.6667, 0.1642], ["Si", 0.8333, 0.0, 0.1642], ["Si", 0.6667, 0.1667, 0.1642], ["Si", 0.8333, 0.5, 0.1642], ["Si", 0.0, 0.8333, 0.1642], ["Si", 0.0, 0.3333, 0.1642], ["C", 1.0, 0.5, 0.1777], ["C", 0.1667, 0.8333, 0.1777], ["C", 0.0, 0.0, 0.1777], ["C", 0.1667, 0.3333, 0.1777], ["C", 0.3333, 0.6667, 0.1777], ["C", 0.3333, 0.1667, 0.1777], ["C", 0.5, 0.5, 0.1777], ["C", 0.6667, 0.8333, 0.1777], ["C", 0.5, 1.0, 0.1777], ["C", 0.6667, 0.3333, 0.1777], ["C", 0.8333, 0.6667, 0.1777], ["C", 0.8333, 0.1667, 0.1777], ["Si", 1.0, 0.5, 0.2189], ["Si", 0.1667, 0.8333, 0.2189], ["Si", 0.0, 0.0, 0.2189], ["Si", 0.1667, 0.3333, 0.2189], ["Si", 0.3333, 0.6667, 0.2189], ["Si", 0.3333, 0.1667, 0.2189], ["Si", 0.5, 0.5, 0.2189], ["Si", 0.6667, 0.8333, 0.2189], ["Si", 0.5, 1.0, 0.2189], ["Si", 0.6667, 0.3333, 0.2189], ["Si", 0.8333, 0.6667, 0.2189], ["Si", 0.8333, 0.1667, 0.2189], ["C", 0.1667, 0.6667, 0.2326], ["C", 0.3333, 0.0, 0.2326], ["C", 0.1667, 0.1667, 0.2326], ["C", 0.3333, 0.5, 0.2326], ["C", 0.5, 0.8333, 0.2326], ["C", 0.5, 0.3333, 0.2326], ["C", 0.6667, 0.6667, 0.2326], ["C", 0.8333, 0.0, 0.2326], ["C", 0.6667, 0.1667, 0.2326], ["C", 0.8333, 0.5, 0.2326], ["C", 0.0, 0.8333, 0.2326], ["C", 0.0, 0.3333, 0.2326], ["H", 0.1667, 0.6667, 0.2559], ["H", 0.3333, 0.0, 0.2559], ["H", 0.1667, 0.1667, 0.2559], ["H", 0.3333, 0.5, 0.2559], ["H", 0.5, 0.8333, 0.2559], ["H", 0.5, 0.3333, 0.2559], ["H", 0.6667, 0.6667, 0.2559], ["H", 0.8333, 0.0, 0.2559], ["H", 0.6667, 0.1667, 0.2559], ["H", 0.8333, 0.5, 0.2559], ["H", 0.0, 0.8333, 0.2559], ["H", 0.0, 0.3333, 0.2559], ["O", 0.856, 0.3267, 0.7452], ["B", 0.3529, 0.3208, 0.8852], ["O", 0.6972, 0.4801, 0.9138], ["O", 0.1407, 0.414, 0.734], ["Hf", 0.8017, 0.1175, 0.8906], ["Hf", 0.0333, 0.3436, 0.7725], ["O", 0.7679, 0.4892, 0.7419], ["O", 0.1783, 0.8327, 0.9656], ["Hf", 0.4715, 0.5135, 0.6749], ["O", 0.2699, 0.8326, 0.9187], ["O", 0.227, 0.2255, 0.8991], ["O", 0.1648, 0.8766, 0.6973], ["Hf", 0.2612, 0.9481, 0.735], ["O", 0.3594, 0.7755, 0.6827], ["B", 0.1574, 0.7623, 0.8966], ["O", 0.7147, 0.0021, 0.7391], ["O", 0.6049, 0.3127, 0.832], ["B", 0.8204, 0.008, 0.7575], ["B", 0.5116, 0.5956, 0.8956], ["O", 0.0204, 0.2039, 0.6696], ["O", 0.1718, 0.3409, 0.6307], ["O", 0.5539, 0.7032, 0.7534], ["O", 0.4836, 0.1743, 0.913], ["B", 0.1575, 0.2927, 0.6591], ["O", 0.4609, 0.4088, 0.8158], ["O", 0.1489, 0.5018, 0.6855], ["Hf", 0.1384, 0.1403, 0.9364], ["O", 0.1423, 0.9595, 0.9267], ["O", 0.3424, 0.6869, 0.6314], ["O", 0.5999, 0.7424, 0.6807], ["O", 0.9196, 0.8246, 0.692], ["Hf", 0.5384, 0.8848, 0.6572], ["O", 0.2311, 0.4529, 0.7911], ["B", 0.8457, 0.9658, 0.9507], ["O", 0.5044, 0.4886, 0.9636], ["O", 0.7804, 0.3088, 0.6854], ["Hf", 0.6951, 0.7803, 0.8437], ["O", 0.3689, 0.5663, 0.7106], ["O", 0.9002, 0.5289, 0.8521], ["O", 0.4939, 0.5106, 0.632], ["Hf", 0.1735, 0.6661, 0.6606], ["O", 0.893, 0.0368, 0.9247], ["B", 0.568, 0.1307, 0.9001], ["O", 0.3746, 0.8548, 0.7427], ["Hf", 0.4561, 0.8291, 0.9343], ["O", 0.1705, 0.821, 0.6324], ["Hf", 0.5246, 0.3522, 0.9361], ["O", 0.3139, 0.1511, 0.7487], ["B", 0.4555, 0.2459, 0.7454], ["O", 0.4979, 0.9812, 0.9649], ["O", 0.7336, 0.9538, 0.8639], ["O", 0.4912, 0.693, 0.9107], ["Hf", 0.0174, 0.7233, 0.8403], ["O", 0.8623, 0.6543, 0.9641], ["O", 0.1822, 0.8041, 0.869], ["B", 0.8753, 0.4606, 0.7493], ["O", 0.584, 0.014, 0.9102], ["O", 0.0909, 0.7143, 0.8023], ["Hf", 0.8718, 0.5263, 0.9332], ["O", 0.803, 0.8754, 0.7676], ["O", 0.0046, 0.5586, 0.7618], ["O", 0.5476, 0.7076, 0.8126], ["O", 0.279, 0.3286, 0.6745], ["O", 0.8534, 0.1805, 0.6306], ["B", 0.89, 0.1357, 0.6555], ["B", 0.0622, 0.6988, 0.7738], ["O", 0.1452, 0.2966, 0.9635], ["O", 0.6362, 0.488, 0.6829], ["O", 0.6709, 0.3447, 0.6305], ["O", 0.3474, 0.6779, 0.9642], ["O", 0.8759, 0.3214, 0.9241], ["O", 0.5087, 0.0079, 0.63], ["O", 0.8461, 0.185, 0.9671], ["B", 0.0211, 0.7846, 0.6909], ["O", 0.9201, 0.2609, 0.8634], ["B", 0.6884, 0.7421, 0.7642], ["O", 0.9386, 0.1307, 0.7662], ["B", 0.9019, 0.3116, 0.9522], ["O", 0.5169, 0.3938, 0.7548], ["O", 0.8836, 0.7953, 0.8375], ["B", 0.2127, 0.4882, 0.7104], ["O", 0.9698, 0.9756, 0.6315], ["Hf", 0.6992, 0.1738, 0.7174], ["O", 0.6711, 0.3444, 0.9644], ["O", 0.9736, 0.4523, 0.966], ["B", 0.6626, 0.4989, 0.756], ["B", 0.497, 0.3409, 0.8364], ["O", 0.9945, 0.512, 0.6327], ["O", 0.8953, 0.3333, 0.8038], ["Hf", 0.4927, 0.7981, 0.7201], ["Hf", 0.8009, 0.3281, 0.8405], ["O", 0.7845, 0.0106, 0.6682], ["O", 0.5988, 0.6283, 0.8725], ["O", 0.4055, 0.2967, 0.861], ["O", 0.5706, 0.9927, 0.6955], ["O", 0.432, 0.4454, 0.9036], ["O", 0.818, 0.6678, 0.633], ["O", 0.0922, 0.8133, 0.7566], ["O", 0.6978, 0.6196, 0.7728], ["O", 0.6658, 0.1979, 0.878], ["Hf", 0.7913, 0.4682, 0.6627], ["Hf", 0.4365, 0.5322, 0.789], ["O", 0.6546, 0.827, 0.6279], ["O", 0.539, 0.1954, 0.7333], ["O", 0.0295, 0.6619, 0.9081], ["O", 0.7069, 0.8776, 0.9621], ["Hf", 0.8114, 0.8336, 0.6583], ["B", 0.1957, 0.8828, 0.9384], ["O", 0.3222, 0.1799, 0.963], ["O", 0.9677, 0.9873, 0.9671], ["O", 0.9842, 0.6465, 0.6815]]}, "definitions": "The barrier for holes is the channel's valence edge less the insulator's, and that for electrons is the insulator's conduction edge less the channel's. By our own rule, the glass's valence edge passes over one filled level for every 20 anions, which in oxides usually puts it 0.2 to 0.7 eV under the highest, and with nitrogen can put it further. Its conduction edge passes over up to as many empty levels that are spread over fewer than ten atoms.", "run_times": ["r²SCAN and HSE06 on the channel's crystal (8 atoms): 8 s on 16 vCPUs (Intel Xeon).", "melt, quench and vibrations of the glass with PET-MAD, 6 runs (110 atoms): 899 to 1,088 s each on 4 vCPUs (Intel Xeon).", "r²SCAN relaxation of the glass in the DFT code, 6 runs (110 atoms): 247 to 1,365 s each on 16 vCPUs (AMD EPYC, Intel Xeon).", "levels of the glass in the DFT code, once with HSE06 and twice with dielectric-dependent PBE0, 6 runs (110 atoms): 320 to 625 s each on 16 vCPUs (AMD EPYC, Intel Xeon).", "melt and quench of the insulator on the channel with PET-MAD, 10 runs (279 atoms): 681 to 1,818 s each on 16 vCPUs (AMD EPYC, Intel Xeon).", "r²SCAN relaxation of the stack in the DFT code, 10 runs (375 atoms): 219 to 516 s each on 16 vCPUs (AMD EPYC)."]}